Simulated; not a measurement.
{"formula": "SrCaCuAs2", "space_group": "Cmc2_1", "property": "electric field gradients and quadrupole couplings", "method": {"name": "r²SCAN", "program": "dft", "known_error": "In our tests on 74 crystals, 83 quadrupole couplings of various elements lay typically 10% from the measured ones, and within 25% four times in five, though small ones can be far off."}, "notes": ["The gradients are for atoms at rest. Vzz is the tensor's principal value of largest size. A coupling is the size of eQVzz/h, for the isotope's tabulated quadrupole moment Q (Stone, IAEA, INDC(NDS)-0833, 2021). A site's number counts its element's sites in the structure's order."], "caution": "Some of these results are doubtful; see the notes after them.", "structure": {"cell": {"a": 4.261, "b": 16.158, "c": 7.073}, "sites": [["Sr", "4a", 0, 0.2088, 0], ["Ca", "4a", 0, 0.0228, 0.3057], ["Cu", "4a", 0, 0.4107, 0.1598], ["As", "4a", 0, 0.1554, 0.5791], ["As", "4a", 0, 0.4396, 0.5179]], "relaxed_in": "r²SCAN", "starting_structure": "a calculated one from the Open Quantum Materials Database"}, "values": {"sites": {"Sr": {"Vzz_1e21_V_per_m2": 5.66, "asymmetry": 0.52, "isotope": "87Sr", "quadrupole_coupling_size_MHz": 41.7, "highest_NQR_line_MHz": 6.8}, "Ca": {"Vzz_1e21_V_per_m2": 1.2, "asymmetry": 0.32, "isotope": "43Ca", "quadrupole_coupling_size_MHz": 1.18, "highest_NQR_line_MHz": 0.251}, "Cu": {"Vzz_1e21_V_per_m2": -1.61, "asymmetry": 0.33, "Vzz_axis": "along a", "isotope": "63Cu", "quadrupole_coupling_size_MHz": 8.59, "highest_NQR_line_MHz": 4.37}, "As1": {"Vzz_1e21_V_per_m2": -8.9, "asymmetry": 0.13, "isotope": "75As", "quadrupole_coupling_size_MHz": 66.9, "highest_NQR_line_MHz": 33.5}, "As2": {"Vzz_1e21_V_per_m2": 12.5, "asymmetry": 0.62, "isotope": "75As", "quadrupole_coupling_size_MHz": 93.7, "highest_NQR_line_MHz": 49.8}}}, "ground_state": {"method": "r²SCAN", "program": "dft", "energy_above_hull_meV_per_atom": 92, "magnetic_order": "none"}, "notes_on_the_results": {"notes": ["By Löwdin's projections, Cu's d orbitals hold 9.69 electrons, and dxy + dx²−y² − (dxz + dyz)/2 − dz² is +0.03, with z along the axis of Vzz. These counts move charge from anions to cations, so they compare only between sites with like neighbours, and to about 0.03 electron. A positive imbalance makes Vzz more positive, but uneven p orbitals, which aren't counted, often outweigh it.", "At Sr, Ca, As1 and As2, a coarser mesh of k-points may change the gradient by up to a quarter, or by 0.04 × 10²¹ V/m² where it is small."]}, "run_times": {"this_property": ["r²SCAN single point with electric field gradients, 2 runs (10 atoms): 18 s (750 k-points) and 58 s (1,620 k-points) on 16 vCPUs.", "r²SCAN single point (10 atoms, 360 k-points): 41 s on 4 vCPUs (AMD EPYC).", "Together these used 23 vCPU-minutes."]}}